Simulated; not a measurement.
{"formula": "Ag2ScSn3Te6", "space_group": "C2/m", "property": "plasma frequency and Fermi velocity", "method": {"name": "r²SCAN+rVV10", "program": "The DFT code and BoltzTraP2 26.3.1", "known_error": "In our tests on 28 metals, its plasma frequencies missed the measured ones by 13% in the median and were mostly too high, most of all in the magnets Fe and FeSn, at 1.7 and 2.6 times the measured."}, "notes": ["BoltzTraP2 interpolated the bands from 464 irreducible k-points. The sums over the Fermi surface are at 300 K, without spin–orbit coupling. The plasma frequency is Drude's, unscreened. All electrons are taken to have one mean free path λ, which isn't calculated. Correlations that make electrons heavier are left out."], "values": {"plasma_frequency_eV": 2.39, "rms_fermi_velocity_1e5_m_per_s": 4.93, "resistivity_times_mean_free_path_1e-16_ohm_m2": 47.6, "lowest_plasma_frequency_eV": 2.32, "highest_plasma_frequency_eV": 2.42, "resistivity_times_mean_free_path_along_best_axis_1e-16_ohm_m2": 43.7, "resistivity_times_mean_free_path_along_worst_axis_1e-16_ohm_m2": 53.5}, "structure": {"cell": {"a": 7.477, "b": 12.966, "c": 7.481, "beta": 109.53}, "sites": [["Ag", "4g", 0, 0.3295, 0], ["Sc", "2a", 0, 0, 0], ["Sn", "2d", 0, 0.5, 0.5], ["Sn", "4h", 0, 0.1612, 0.5], ["Te", "4i", 0.2491, 0, 0.7633], ["Te", "8j", 0.2414, 0.1623, 0.2316]], "relaxed_in": "r²SCAN+rVV10", "starting_structure": "a calculated one from the Alexandria database"}, "ground_state": {"method": "r²SCAN+rVV10", "program": "dft", "energy_above_hull_meV_per_atom": 38, "magnetic_order": "none"}, "notes_on_the_results": {"notes": ["The plasma frequency is 2.32 eV at 4° from the normal to the ab plane and 2.42 across that direction, with a root mean square of 2.39. On their own k-mesh, these sums have 0.26 states per eV and atom at the Fermi level.", "The resistivity times λ is 43.7 × 10⁻¹⁶ Ω m² at 9° from [101], 46.7 along b and 53.5 at 9° from [10−1], with a harmonic mean of 47.6."]}, "run_times": {"this_property": ["r²SCAN+rVV10 single point with band energies, 5 runs (12 atoms, 135 k-points): from 16 s (bands at 77 k-points) to 38 s (bands at 464 k-points) on 16 vCPUs (AMD EPYC), summing to 2.3 min.", "BoltzTraP2, band interpolation and Boltzmann transport, 3 runs (12 atoms, 3 bands): from 2 s (77 irreducible k-points) to 3 s (464 irreducible k-points) on 4 vCPUs (AMD EPYC), summing to 8 s.", "Together these used 38 vCPU-minutes."]}}